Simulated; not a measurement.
{"formula": "Tm3B5O12", "space_group": "Pmna", "property": "point defect", "of": {"defect": "O vacancy", "site": ["O", "4h", 0, 0.2417, 0.9301]}, "method": {"name": "HSE06 supercell at one k-point, with the atoms held where r²SCAN left them after a search in PBEsol, and corrected for its size", "program": "VASP 6.6.1, with our DFT code for the band gap and the permittivities, and pydefect 0.10.1 for the correction", "known_error": "Seven anion vacancies' levels were 0.5 eV from measured ones on average."}, "notes": ["The remaining notes are on the crystal's structure and ground state.", "The measured crystal that matches it was made under high pressure, and may be only metastable at normal pressure.", "Tm is calculated as trivalent, with its 4f electrons held in the core, so their moment and levels are left out. Its PAW file is pslibrary's, regenerated with an added f projector that was set by agreement with VASP.", "The gap in r²SCAN is usually too narrow, but the 4f levels that are left out, above all Pr's and Tb's, can really lie inside a wide gap, and make the real one narrower still."], "caution": "Some of these results are doubtful; see the notes after them.", "values": {"host_band_gap_eV": 7.17, "stable_charges": [2, 0, -1], "further_charges_may_be_stable": true, "transition_levels": [{"charges": "+2/0", "above_valence_band_eV": 4.29, "below_conduction_band_eV": 2.88}, {"charges": "0/-1", "above_valence_band_eV": 7.08, "below_conduction_band_eV": 0.09}]}, "structure": {"cell": {"a": 12.738, "b": 4.569, "c": 12.42}, "sites": [["Tm", "4e", 0.1323, 0, 0], ["Tm", "8i", 0.1354, -0.0019, 0.3065], ["B", "4f", 0.3384, 0.5, 0], ["B", "4h", 0, 0.4567, 0.6263], ["B", "4h", 0, 0.4626, 0.8506], ["B", "8i", 0.2019, 0.4678, 0.1509], ["O", "4g", 0.25, 0.3402, 0.25], ["O", "4h", 0, 0.2417, 0.9301], ["O", "4h", 0, 0.2399, 0.3602], ["O", "4h", 0, 0.3034, 0.7386], ["O", "8i", 0.095, 0.3392, 0.1452], ["O", "8i", 0.0959, 0.3346, 0.5743], ["O", "8i", 0.2042, 0.2212, 0.8483], ["O", "8i", 0.2332, 0.3085, 0.4356]], "relaxed_in": "r²SCAN", "starting_structure": "a measured one from the Crystallography Open Database"}, "ground_state": {"method": "r²SCAN", "program": "our DFT code", "energy_above_hull_meV_per_atom": 5, "magnetic_order_without_4f_moments": "none"}, "notes_on_the_results": {"notes": ["Charges from +2 to −2 were calculated, in a supercell of 160 atoms whose images lie 9.1 Å apart. There, at one mean-value k-point, away from Γ, VASP relaxed ten defect structures with PBEsol, and then, with r²SCAN, the best at each charge that the defect held. A relaxation stops, often at its first step in the second functional, once it is predicted to gain under 4 meV more in the first or 8 meV in the second, and that gain is counted. One that runs out of steps may have up to 50 meV left. The size correction (after Kumagai and Oba) uses a static permittivity of 9.5 to 9.9 by axis. Of three sites it is on the one that is lowest at a charge of +2, by 0.21 and 0.96 eV in PBEsol. Its other charges were started only there, and on another site its levels may differ. Of the eight sites that O has, only three were calculated.", "VASP then ran HSE06 on four of the defect's structures and on the perfect cell, with the atoms held. Those are the states that were stable in r²SCAN or might become so, and the hybrid hasn't tested any other charge. The valence-band top is the perfect cell's highest level, moved by r²SCAN's step from its k-point to the true top, and the gap of 7.2 eV is HSE06's by our DFT code. The 4f electrons of Tm are held in the core, so any band edge, level or trapping that they would bring is left out.", "As the Fermi level rises through the gap, the defect's charge goes from +2 to 0, then −1. (+2/0) lies 4.29 eV above the valence-band top and 2.88 eV below the conduction-band bottom. It takes more than one electron at once, but there the charge +1 lies 0.03 eV higher, so near that a negative U isn't shown. (0/−1) lies 7.08 eV above the valence-band top and 0.09 eV below the conduction-band bottom.", "Counting from the valence-band top, the study from r²SCAN's energies, in the same gap, has (+2/0) at 4.26 eV; (0/−1) at 6.98 eV.", "At a charge of +2, its nearest B (at first 1.41 Å away) moves about 0.4 Å outwards. At a charge of 0, its nearest B (at first 1.41 Å away) moves about 0.15 Å inwards. At a charge of −1, with one unpaired electron and 82% of the atoms' spin on two Tm, its nearest B (at first 1.41 Å away) moves about 0.15 Å inwards.", "The level (0/−1) lies so near the conduction-band bottom that the charge −1 may not be stable. In the study in r²SCAN, the last electron at a charge of −1 is bound hardly more deeply, if at all, than one that traps itself in the perfect crystal, which gains 0.36 eV with its self-interaction avoided. So it may belong or pass to the host, and that charge may not be stable. HSE06 often makes so wide a gap too narrow, by a few tenths of an eV or, in the widest, by over 2 eV, so levels may lie further from one edge or both than is given, and one just inside the true gap may be missed."]}, "run_times": {"this_property": ["Our DFT code, r²SCAN single point (80 atoms, 12 k-points): 53 s on 16 vCPUs (Intel Xeon).", "Our DFT code, HSE06 single point with band energies (80 atoms, 8 k-points, bands at 2 k-points): 10 min on 32 vCPUs (Intel Xeon).", "Our DFT code, r²SCAN single point with band energies (80 atoms, 32 k-points, bands at 4 k-points): 40 s on 16 vCPUs (Intel Xeon).", "Our DFT code, r²SCAN DFPT Γ-point phonons, permittivity and Born charges with their ground state (80 atoms, 12 k-points): 76 min on 16 vCPUs (Intel Xeon).", "pydefect, finite-size charge corrections, 15 runs: 2 to 3 s each on 4 vCPUs, summing to 37 s.", "Its runs, timed or not, include those on the perfect crystal, and the semilocal search for the defect's structures."]}}